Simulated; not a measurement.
{"formula": "LaAu4Cd2", "space_group": "I4/mmm", "property": "Bader charges", "method": {"name": "r²SCAN, with Bader's analysis of the density", "program": "our DFT code", "known_error": "In our tests on over 100 crystals, our DFT code's and VASP's mean charges of an element differed by 0.01 e in the median, and by about 0.3 e at most, in perchlorates, where our DFT code's match a calculation with all the electrons."}, "notes": ["A Bader charge is not an oxidation state: in a salt it's usually smaller, and in an alloy it also counts how the atoms share the space.", "Our own script averages the atoms' charges, and gives any maximum of the density on a bond between two like atoms of a non-metal or metalloid to those atoms.", "Electrons between the atoms, as in an electride, count as an atom's unless the density has a maximum there.", "The values leave out spin–orbit coupling."], "values": {"mean_charges_e": {"La": 1.72, "Au": -0.66, "Cd": 0.47}, "mean_basin_volumes_Å3": {"La": 21.1, "Au": 22.7, "Cd": 16.8}}, "structure": {"cell": {"a": 7.217, "c": 5.592}, "sites": [["La", "2a", 0, 0, 0], ["Au", "8h", 0.3053, 0.3053, 0], ["Cd", "4d", 0, 0.5, 0.25]], "relaxed_in": "r²SCAN", "starting_structure": "a calculated one, made by putting other elements into a structure from the Materials Project or the Crystallography Open Database and relaxing it with the learned potential PET-OMat"}, "ground_state": {"method": "r²SCAN", "program": "our DFT code", "energy_above_hull_meV_per_atom": 0, "magnetic_order": "none"}, "run_times": {"this_property": ["Our DFT code, r²SCAN single point with Bader charges (7 atoms, 9×9×9 k-mesh): 25 s on 4 vCPUs (Intel Xeon)."]}}